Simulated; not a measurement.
{"formula": "Ti4NbN", "space_group": "C2/c", "property": "electric field gradients and quadrupole couplings", "method": {"name": "r²SCAN", "program": "dft", "known_error": "In our tests on 74 crystals, 83 quadrupole couplings of various elements lay typically 10% from the measured ones, and within 25% four times in five, though small ones can be far off."}, "notes": ["The gradients are for atoms at rest. Vzz is the tensor's principal value of largest size. A coupling is the size of eQVzz/h, for the isotope's tabulated quadrupole moment Q (Stone, IAEA, INDC(NDS)-0833, 2021). A site's number counts its element's sites in the structure's order."], "caution": "Some of these results are doubtful; see the notes after them.", "values": {"sites": {"Ti1": {"Vzz_1e21_V_per_m2": -2.25, "asymmetry": 0.95, "isotope": "49Ti", "quadrupole_coupling_size_MHz": 13.4, "highest_NQR_line_MHz": 2.6}, "Ti2": {"Vzz_1e21_V_per_m2": -7.76, "asymmetry": 0.51, "isotope": "49Ti", "quadrupole_coupling_size_MHz": 46.3, "highest_NQR_line_MHz": 9.66}, "Nb": {"Vzz_1e21_V_per_m2": 5.73, "asymmetry": 0.14, "Vzz_axis": "at 38° to its shortest bond (to Ti)", "isotope": "93Nb", "quadrupole_coupling_size_MHz": 44.3, "highest_NQR_line_MHz": 7.37}, "N": {"Vzz_1e21_V_per_m2": 1.34, "asymmetry": 0.12, "isotope": "14N", "quadrupole_coupling_size_MHz": 0.664, "highest_NQR_line_MHz": 0.517}}}, "structure": {"cell": {"a": 13.322, "b": 4.87, "c": 5.698, "beta": 98.61}, "sites": [["Ti", "8f", 0.1085, 0.0438, 0.9663], ["Ti", "8f", 0.1985, 0.4529, 0.6977], ["Nb", "4e", 0, 0.4701, 0.25], ["N", "4c", 0.25, 0.25, 0]], "relaxed_in": "r²SCAN", "starting_structure": "a calculated one from the Alexandria database"}, "ground_state": {"method": "r²SCAN", "program": "dft", "energy_above_hull_meV_per_atom": 60, "magnetic_order": "none"}, "notes_on_the_results": {"notes": ["By Löwdin's projections, Nb's d orbitals hold 4.52 electrons, and dxy + dx²−y² − (dxz + dyz)/2 − dz² is −0.05, with z along the axis of Vzz. These counts move charge from anions to cations, so they compare only between sites with like neighbours, and to about 0.03 electron. A positive imbalance makes Vzz more positive, but uneven p orbitals, which aren't counted, often outweigh it.", "At Ti1, Ti2 and N, a coarser mesh of k-points may change the gradient by up to a quarter, or by 0.04 × 10²¹ V/m² where it is small.", "Where the asymmetry is near 1, Vzz's sign and axis say little."]}, "run_times": {"this_property": ["r²SCAN single point with electric field gradients, 2 runs (12 atoms): 13 s (540 k-points) and 24 s (1,200 k-points) on 16 vCPUs (AMD EPYC).", "r²SCAN single point (12 atoms, 540 k-points): 20 s on 16 vCPUs (AMD EPYC).", "Together these used 15 vCPU-minutes."]}}